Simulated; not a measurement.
{"formula": "Sb2TeS2", "space_group": "R3m", "property": "Bader charges", "method": {"name": "r²SCAN+rVV10, with Bader's analysis of the density", "program": "our DFT code", "known_error": "In our tests on over 100 crystals, our DFT code's and VASP's mean charges of an element differed by 0.01 e in the median, and by about 0.3 e at most, in perchlorates, where our DFT code's match a calculation with all the electrons."}, "notes": ["Sites are numbered by element in the order of the structure's list, and are given only where an element's atoms differ by 0.05 e or more.", "A Bader charge is not an oxidation state: in a salt it's usually smaller, and in an alloy it also counts how the atoms share the space.", "Our own script averages the atoms' charges, and gives any maximum of the density on a bond between two like atoms of a non-metal or metalloid to those atoms.", "The values leave out spin–orbit coupling.", "The remaining notes are on the crystal's structure and ground state.", "Without spin–orbit coupling, a narrow gap in r²SCAN+rVV10 of a compound of Sb, Te, Hg or Tl can be too wide as well as too narrow.", "With spin–orbit coupling a gap in r²SCAN+rVV10 is usually too narrow, so it needn't be nearer the real one than the gap without."], "structure": {"cell": {"a": 4.026, "c": 28.719}, "sites": [["Sb", "3a", 0, 0, 0], ["Sb", "3a", 0, 0, 0.2121], ["Te", "3a", 0, 0, 0.3958], ["S", "3a", 0, 0, 0.6048], ["S", "3a", 0, 0, 0.8312]], "relaxed_in": "r²SCAN+rVV10", "starting_structure": "a calculated one from the Alexandria database"}, "values": {"mean_charges_e": {"Sb": 1.01, "Te": -0.28, "S": -0.87}, "charges_of_unlike_sites_e": {"Sb1": 0.78, "Sb2": 1.24, "S1": -0.91, "S2": -0.83}, "mean_basin_volumes_Å3": {"Sb": 22.1, "Te": 36.6, "S": 26.8}}, "ground_state": {"method": "r²SCAN+rVV10", "program": "our DFT code", "energy_above_hull_meV_per_atom": 44, "magnetic_order": "none"}, "run_times": {"this_property": ["Our DFT code, r²SCAN+rVV10 single point with Bader charges (5 atoms, 392 k-points): 12 s on 4 vCPUs (AMD EPYC)."]}}